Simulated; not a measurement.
{"formula": "MgMn4Pd5", "space_group": "Pmmm", "property": "orbital make-up of the electronic states", "method": {"name": "r²SCAN, with Löwdin's projections of the states", "program": "our DFT code", "known_error": "In our tests on 61 crystals, our DFT code and VASP agreed within 0.05 eV on a centre and 1 point on a share nine times in ten, but another choice of orbitals often changes a share by 10 to 60% of itself, and typically moves a centre by 0.1 eV, or by 0.3 for an early metal's d and 0.7 for a metal's p."}, "notes": ["Our DFT code projects the states on free atoms' orbitals, made orthogonal by Löwdin's method, and our own script averages over energy, so counts and shares are approximate.", "A shell's centre is the mean energy of the middle 80% of its filled states, over all its element's atoms, and its marks are the means around their 10% and 90% points. Its count includes its share of the bonds, so a formally empty shell has one too.", "Energies are from the Fermi level, and states are counted down to −12 eV. A shell may have gaps between its marks, so its centre is a mean and needn't be a level. Weight in a distant band can pull a mark far out, and the centre too.", "Densities of states are of both spins, and are converged to about 5%, except beside narrow peaks and in dips. Those at the Fermi level are averaged over about 0.1 eV, so beside a steep edge they take in its tail.", "The remaining notes are on the crystal's structure and ground state.", "r²SCAN can give a metal moments that are too large, or that the real one lacks, and can choose the wrong order.", "r²SCAN's large moments on Mn made several metals' volumes over 5% too large in our tests."], "caution": "Some of these results are doubtful; see the notes after them.", "structure": {"cell": {"a": 2.888, "b": 3.572, "c": 14.473}, "sites": [["Mg", "1a", 0, 0, 0], ["Mn", "2q", 0, 0, 0.2038], ["Mn", "2q", 0, 0, 0.4011], ["Pd", "1h", 0.5, 0.5, 0.5], ["Pd", "2t", 0.5, 0.5, 0.1047], ["Pd", "2t", 0.5, 0.5, 0.3026]], "relaxed_in": "r²SCAN", "starting_structure": "a calculated one from the Alexandria database"}, "values": {"filled_shells": {"Mn 3d": {"electrons_per_atom": 5.4, "centre_eV": -3.74, "lower_mark_eV": -5.3, "upper_mark_eV": -1.9}, "Pd 4d": {"electrons_per_atom": 9.5, "centre_eV": -3.63, "lower_mark_eV": -5.3, "upper_mark_eV": -2.0}}, "states_at_the_fermi_level_per_eV_per_atom": 0.19, "mean_states_per_eV_per_atom_in_ranges_from_the_fermi_level": {"−1.5 to 0 eV": 0.29, "−0.3 to 0 eV": 0.15, "0 to 0.3 eV": 0.22, "0 to 1.5 eV": 0.82}, "shares_at_the_fermi_level_percent": {"Mn 3d": 23, "Pd 4d": 12, "the rest": 65}, "states_at_the_fermi_level_per_eV_per_atom_of_its_element": {"Mn 3d": 0.11, "Pd 4d": 0.046}}, "ground_state": {"method": "r²SCAN", "program": "our DFT code", "energy_above_hull_meV_per_atom": 11, "magnetic_order": "antiferromagnetic"}, "notes_on_the_results": {"notes": ["Within 1.5 eV of the Fermi level the density of states, per eV and atom and averaged over about 0.1 eV, is highest (1.55) at +1.30 eV. Within 1.5 eV of the Fermi level it is lowest (0.14) at −0.15 eV.", "The rest of the states lies in shells that aren't named, such as most elements' outer s, or in no orbital, as between the atoms. At the Fermi level it is so large that the named shells are a poor description. Most metals' empty p shells aren't projected on, so their neighbours' counts and shares take in part of that weight.", "The remaining notes are on the crystal's structure and ground state.", "The crystal's relaxation began in space group P4/mmm with 10 atoms in the primitive cell, and didn't keep that symmetry."]}, "run_times": {"this_property": ["Our DFT code, r²SCAN single point with density of states (20 atoms, 490 k-points, 2,592-point k-mesh for the density of states, spin-polarised): 9.2 min on 16 vCPUs (Intel Xeon)."]}}